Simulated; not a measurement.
{"formula": "InAl2As3", "space_group": "Cc", "property": "electric field gradients and quadrupole couplings", "method": {"name": "r²SCAN+rVV10", "program": "dft", "known_error": "In our tests on 74 crystals, 83 quadrupole couplings of various elements lay typically 10% from the measured ones, and within 25% four times in five, though small ones can be far off."}, "notes": ["The gradients are for atoms at rest. Vzz is the tensor's principal value of largest size. A coupling is the size of eQVzz/h, for the isotope's tabulated quadrupole moment Q (Stone, IAEA, INDC(NDS)-0833, 2021). A site's number counts its element's sites in the structure's order.", "Spin–orbit coupling is left out, which can move the gradients at and beside In. In our tests it moved some heavy elements' by next to nothing, and Bi's in Bi₂Se₃ by over half.", "The remaining notes are on the crystal's structure and ground state.", "The gap in r²SCAN+rVV10 is typically 20 to 30% too narrow, by our tests."], "caution": "Some of these results are doubtful; see the notes after them.", "structure": {"cell": {"a": 7.094, "b": 12.305, "c": 7.089, "beta": 109.35}, "sites": [["In", "4a", 0, 0.0863, 0], ["Al", "4a", 0.0007, 0.2534, 0.5007], ["Al", "4a", 0.0005, 0.4172, 1.0001], ["As", "4a", 0.1076, 0.4178, 0.3676], ["As", "4a", 0.1329, 0.2605, 0.8694], ["As", "4a", 0.1367, 0.0926, 0.3902]], "relaxed_in": "r²SCAN+rVV10", "starting_structure": "a calculated one from the Alexandria database"}, "values": {"sites": {"In": {"Vzz_1e21_V_per_m2": 0.97, "asymmetry": 0.74, "isotope": "115In", "quadrupole_coupling_size_MHz": 18.2, "highest_NQR_line_MHz": 2.89}, "Al1": {"Vzz_1e21_V_per_m2": 0.24, "asymmetry": 0.9, "isotope": "27Al", "quadrupole_coupling_size_MHz": 0.849, "highest_NQR_line_MHz": 0.228}, "Al2": {"Vzz_1e21_V_per_m2": -0.38, "asymmetry": 0.14, "isotope": "27Al", "quadrupole_coupling_size_MHz": 1.36, "highest_NQR_line_MHz": 0.405}, "As1": {"Vzz_1e21_V_per_m2": 4.64, "asymmetry": 0.2, "Vzz_axis": "towards a neighbouring In", "isotope": "75As", "quadrupole_coupling_size_MHz": 34.9, "highest_NQR_line_MHz": 17.5}, "As2": {"Vzz_1e21_V_per_m2": 4.11, "asymmetry": 0.37, "Vzz_axis": "towards a neighbouring In", "isotope": "75As", "quadrupole_coupling_size_MHz": 30.9, "highest_NQR_line_MHz": 15.8}, "As3": {"Vzz_1e21_V_per_m2": -4.77, "asymmetry": 0.71, "Vzz_axis": "at 29° to its shortest bond (to Al)", "isotope": "75As", "quadrupole_coupling_size_MHz": 35.9, "highest_NQR_line_MHz": 19.4}}}, "ground_state": {"method": "r²SCAN+rVV10", "program": "dft", "energy_above_hull_meV_per_atom": 3, "magnetic_order": "none"}, "notes_on_the_results": {"notes": ["By Löwdin's projections, As1's p orbital along the axis of Vzz holds 1.27 electrons, and the two across it 1.30 each on average; As2's p orbital along the axis of Vzz holds 1.27 electrons, and the two across it 1.30 each on average; As3's p orbital along the axis of Vzz holds 1.30 electrons, and the two across it 1.27 each on average. These counts move charge from anions to cations, so they compare only between sites with like neighbours, and to about 0.03 electron. So small an imbalance says little about the gradient.", "Where the asymmetry is near 1, Vzz's sign and axis say little."]}, "run_times": {"this_property": ["r²SCAN+rVV10 single point with electric field gradients (12 atoms, 135 k-points): 15 s on 16 vCPUs (AMD EPYC).", "r²SCAN+rVV10 single point (12 atoms, 135 k-points): 9 s on 16 vCPUs (AMD EPYC).", "Together these used 6.4 vCPU-minutes."]}}